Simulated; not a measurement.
{"formula": "YAu7Al5", "space_group": "Imm2", "property": "plasma frequency and Fermi velocity", "method": {"name": "r²SCAN", "program": "The DFT code and BoltzTraP2 26.3.1", "known_error": "In our tests on 28 metals, its plasma frequencies missed the measured ones by 13% in the median and were mostly too high, most of all in the magnets Fe and FeSn, at 1.7 and 2.6 times the measured."}, "notes": ["BoltzTraP2 interpolated the bands from 1106 irreducible k-points. The sums over the Fermi surface are at 300 K, without spin–orbit coupling. The plasma frequency is Drude's, unscreened. All electrons are taken to have one mean free path λ, which isn't calculated. Correlations that make electrons heavier are left out."], "structure": {"cell": {"a": 5.483, "b": 9.242, "c": 8.956}, "sites": [["Y", "2a", 0, 0, 0], ["Au", "2a", 0, 0, 0.3184], ["Au", "2a", 0, 0, 0.6715], ["Au", "2b", 0, 0.5, 0.2709], ["Au", "4d", 0, 0.3091, 0.5206], ["Au", "4d", 0, 0.3325, 0.9901], ["Al", "2b", 0, 0.5, 0.7447], ["Al", "8e", 0.2452, 0.2567, 0.2563]], "relaxed_in": "r²SCAN", "starting_structure": "a calculated one from the Alexandria database"}, "values": {"plasma_frequency_eV": 3.66, "rms_fermi_velocity_1e5_m_per_s": 6.1, "resistivity_times_mean_free_path_1e-16_ohm_m2": 23.9, "lowest_plasma_frequency_eV": 3.22, "highest_plasma_frequency_eV": 4.24, "resistivity_times_mean_free_path_along_best_axis_1e-16_ohm_m2": 19.2, "resistivity_times_mean_free_path_along_worst_axis_1e-16_ohm_m2": 29.5}, "ground_state": {"method": "r²SCAN", "program": "dft", "energy_above_hull_meV_per_atom": 40, "magnetic_order": "none"}, "notes_on_the_results": {"notes": ["The plasma frequency is 4.24 eV along a, 3.45 along b and 3.22 along c, with a root mean square of 3.66. On their own k-mesh, these sums have 0.24 states per eV and atom at the Fermi level.", "The resistivity times λ is 19.2 × 10⁻¹⁶ Ω m² along a, 25.2 along b and 29.5 along c, with a harmonic mean of 23.9."]}, "run_times": {"this_property": ["r²SCAN single point with band energies, 8 runs (13 atoms, 180 k-points): from 9 s (bands at 59 k-points) to 64 s (bands at 320 k-points) on 16 vCPUs, summing to 4.4 min.", "BoltzTraP2, band interpolation and Boltzmann transport, 4 runs (13 atoms, 7 bands): from 6 s (59 irreducible k-points) to 11 s (390 irreducible k-points) on 4 vCPUs (Intel Xeon), summing to 34 s.", "Together these used 73 vCPU-minutes."]}}